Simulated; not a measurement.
{"formula": "Ni2P", "space_group": "P-62m", "property": "relaxed structure and ground state", "method": {"name": "AM05", "program": "VASP 6.6.1", "in_general": "The crystal is relaxed with density functional theory in VASP, a plane-wave PAW code, using AM05, a GGA functional, with spin. DFT starts from a learned potential's guess (PET-MAD or PET-OMat) where that lies near the starting structure, and from the starting structure too where the guess goes far. A few collinear magnetic orders are tried wherever a moment survives, and the relaxation keeps the starting symmetry unless such an order lowers it. All this is at 0 K, for perfectly ordered crystals, without zero-point energy, spin–orbit coupling, a Hubbard U or long-range dispersion forces. VASP gives the energies, forces and stresses, and our own optimiser moves the atoms and the cell, with the stress corrected for the finite cutoff."}, "structure": {"cell": {"a": 5.793, "c": 3.311}, "sites": [["Ni", "3f", 0.4005, 0, 0], ["Ni", "3g", 0.741, 0, 0.5], ["P", "1a", 0, 0, 0], ["P", "2d", "1/3", "2/3", 0.5]], "relaxed_in": "AM05", "starting_structure": "a measured one from the Crystallography Open Database", "before_relaxation": {"space_group": "P-62m", "cell": {"a": 5.859, "c": 3.382}, "sites": [["Ni", "3f", 0.4043, 0, 0], ["Ni", "3g", 0.7425, 0, 0.5], ["P", "1a", 0, 0, 0], ["P", "2d", "1/3", "2/3", 0.5]]}}, "values": {"volume_Å3_per_atom": 10.69, "density_g_per_cm3": 7.68, "formation_energy_eV_per_atom": -0.584, "band_gap_eV": 0.0, "magnetic_order": "none"}, "measured": ["Measured at an unlisted temperature: a = 5.859 Å and c = 3.382 Å (Arkiv foer Kemi 23, 335, 1965; COD 1537576). The relaxed volume is 4.3% smaller. In the measured cell, the relaxed fractional coordinates put every atom within 0.03 Å of its measured place."], "notes_on_the_results": {"notes": ["Relaxed Ni₂P: space group P-62m, 9 atoms in the primitive cell, 10.69 Å³ per atom, 7.68 g/cm³", "Neighbours: Ni1 has 5 P (1 at 2.32 and 4 at 2.42 Å) and 6 Ni (2 at 2.58 and 4 at 2.63 Å). Ni2 has 4 P (2 at 2.18 and 2 at 2.23 Å) and 8 Ni (2 at 2.58, 2 at 2.60 and 4 at 2.63 Å) [NiP₄ tetrahedron, angles 96 to 115°]. P1 has 9 Ni (6 at 2.23 and 3 at 2.32 Å) [PNi₉ tricapped trigonal prism]. P2 has 9 Ni (3 at 2.18 and 6 at 2.42 Å) [PNi₉ tricapped trigonal prism].", "Formation energy: −0.584 eV per atom, from ferromagnetic fcc Ni (space group Fm-3m) and black P (space group Cmce; measured enthalpies usually start from red P or else from white P, which lies higher).", "Magnetism: no moments. No lower state came from starting with parallel spins.", "Band gap (AM05): none, so it is a metal. The density of states at the Fermi level, averaged over about 0.1 eV, is 0.67 per eV per atom."]}, "run_times": {"this_calculation": ["VASP, AM05 single point, 4 runs (9 atoms): from 36 s (96 k-points, spin-polarised, light settings) to 79 s (360 k-points, spin-polarised, light settings) on 16 vCPUs, summing to 3.4 min.", "The learned potential PET-OMat, finite-difference Hessian to precondition DFT's relaxation, 2 runs (9 atoms): 9 to 14 s each on 4 vCPUs (AMD EPYC).", "VASP, AM05 relaxation, 2 runs (9 atoms, 3 steps): 92 s (225 k-points) and 3.5 min (588 k-points) on 16 vCPUs.", "VASP, AM05 single point with band energies (9 atoms, 588 k-points, bands at 120 k-points): 2.4 min on 16 vCPUs (AMD EPYC).", "Together these used 2.9 vCPU-hours."]}}